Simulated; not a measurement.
{"formula": "C10H40Mn2N10S6Sn2", "space_group": "P-1", "property": "magnetic ground state among collinear orders", "method": {"name": "r²SCAN+rVV10", "program": "dft", "known_error": "On insulators without a U in our tests, it told rightly whether a magnet has a net moment or is an antiferromagnet in 124 of 135, missed measured ordered moments by 0.4 μB on average, and gave an order to 9 of 22 that really have none. Its competing phases and elements may have used one too. Put on one zero, their energies agreed within 0.13 meV per atom in nine of ten, but about one magnetic run in fifty ended in another state."}, "notes": ["The moments are spins alone, and a site's is that within a sphere whose radius is about 0.4 of its atom's shortest bond.", "The values with spin–orbit coupling rest on a further run, with no atom moved and the spins started along c. All the others leave it out.", "Without a U, the gap in r²SCAN+rVV10 of a compound with moments on an open d shell can be several times too narrow."], "caution": "Some of these results are doubtful; see the notes after them.", "values": {"magnetic_order": "antiferromagnetic", "kind_of_order_is_decided_in_this_method": true, "net_moment_μB_per_formula_unit": 0.0, "site_moments_μB": {"Mn": [4.24, -4.24]}, "with_spin_orbit": {"sizes_of_spin_moments_μB": {"Mn": 4.24}}, "without_it_on_the_same_k_points": {"sizes_of_spin_moments_μB": {"Mn": 4.24}}, "list_of_orders": [{"order": "spins opposed in none of the Mn–Mn pairs at 5.89 Å, all at 6.40 Å, all at 6.87 Å and none at 7.59 Å", "energy_meV_per_magnetic_atom": -0.7}, {"order": "spins opposed in none of the Mn–Mn pairs at 5.89 Å, all at 6.40 Å, none at 6.87 Å and all at 7.59 Å", "energy_meV_per_magnetic_atom": -0.7}, {"order": "the ground state's order (spins opposed in all of the Mn–Mn pairs at 5.89 Å, all at 6.40 Å, all at 6.87 Å and all at 7.59 Å)", "energy_meV_per_magnetic_atom": -0.7}, {"order": "spins opposed in all of the Mn–Mn pairs at 5.89 Å, all at 6.40 Å, none at 6.87 Å and none at 7.59 Å", "energy_meV_per_magnetic_atom": -0.7}, {"order": "parallel spins", "energy_meV_per_magnetic_atom": 0}]}, "structure": {"cell": {"a": 8.962, "b": 9.592, "c": 10.294, "alpha": 115.36, "beta": 94.87, "gamma": 109.19}, "sites": [["N", "2i", 0.0423, 0.336, 0.3612], ["N", "2i", 0.1074, 0.6401, 0.2772], ["N", "2i", 0.2562, 0.218, 0.2011], ["N", "2i", 0.2802, 0.4096, 0.011], ["N", "2i", 0.388, 0.6099, 0.384], ["H", "2i", -0.0094, 0.608, 0.2885], ["H", "2i", 0.0284, 0.1531, 0.4327], ["H", "2i", 0.0354, 0.9261, 0.7622], ["H", "2i", 0.0755, 0.6739, 0.6519], ["H", "2i", 0.105, 0.429, 0.4683], ["H", "2i", 0.1106, 0.6783, 0.198], ["H", "2i", 0.1903, 0.7535, 0.5089], ["H", "2i", 0.2045, 0.1024, 0.1075], ["H", "2i", 0.2403, 0.0804, 0.3198], ["H", "2i", 0.2302, 0.9013, 0.4436], ["H", "2i", 0.2262, 0.4454, 0.9467], ["H", "2i", 0.2589, 0.2864, 0.9437], ["H", "2i", 0.3147, 0.303, 0.4302], ["H", "2i", 0.3793, 0.2615, 0.2108], ["H", "2i", 0.3798, 0.5979, 0.4776], ["H", "2i", 0.4382, 0.8068, 0.3318], ["H", "2i", 0.4819, 0.8775, 0.526], ["H", "2i", 0.4804, 0.6431, 0.1294], ["H", "2i", 0.4923, 0.597, 0.3605], ["H", "2i", 0.4881, 0.5264, 0.8645], ["Mn", "2i", 0.1537, 0.403, 0.193], ["Sn", "2i", 0.3334, 0.8153, 0.9225], ["C", "2i", 0.0544, 0.179, 0.3411], ["C", "2i", 0.2257, 0.1931, 0.3293], ["C", "2i", 0.2265, 0.7769, 0.419], ["C", "2i", 0.3963, 0.7781, 0.4179], ["C", "2i", 0.4583, 0.5102, 0.0627], ["S", "2i", 0.1045, 0.7817, 0.021], ["S", "2i", 0.3032, 0.5759, 0.7014], ["S", "2i", 0.4114, 0.0633, 0.8825]], "relaxed_in": "r²SCAN+rVV10", "starting_structure": "a measured one from the Crystallography Open Database"}, "ground_state": {"method": "r²SCAN+rVV10", "program": "dft", "energy_above_hull_meV_per_atom": 64}, "notes_on_the_results": {"notes": ["By their coarse meshes of k-points, the list's energies can be several meV off.", "The lowest orders that were compared lie within 1 meV per magnetic atom of each other, so in this method the crystal would order only below about 10 K, if at all, unless other pairs of spins couple more strongly.", "Spins are opposed in all of the Mn–Mn pairs at 5.89 Å and in all at 6.40 Å. The spins form alternating (1 −1 0) layers, 3.7 Å apart.", "This is the lowest state found from 16 collinear starts. The list's distances and energies, per Mn, are from rougher runs with fewer k-points, on the structure relaxed from parallel spins. With the full k-points, and relaxed only where that promised a gain, this state lies 0.7 meV per Mn below parallel spins. Relaxing this order promised next to no gain, so its structure is the one to which the parallel start relaxed. The list leaves out further states, from −0.4 up."]}}